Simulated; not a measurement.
{"formula": "WCl4", "space_group": "C2/m", "property": "relaxed structure and ground state", "method": {"name": "vdW-DF3-opt2", "program": "VASP 6.6.1", "in_general": "The crystal is relaxed with density functional theory in VASP, a plane-wave PAW code, using vdW-DF3-opt2, a nonlocal van der Waals functional, with spin. DFT starts from a learned potential's guess (PET-MAD or PET-OMat) where that lies near the starting structure, and from the starting structure too where the guess goes far. A few collinear magnetic orders are tried wherever a moment survives, and the relaxation keeps the starting symmetry unless such an order lowers it. All this is at 0 K, for perfectly ordered crystals, without zero-point energy, spin–orbit coupling or a Hubbard U. VASP gives the energies, forces and stresses, and our own optimiser moves the atoms and the cell, with the stress corrected for the finite cutoff."}, "values": {"volume_Å3_per_atom": 22.71, "density_g_per_cm3": 4.76, "formation_energy_eV_per_atom": -1.057, "band_gap_eV": 0.12, "least_direct_gap_eV": 0.21, "magnetic_order": "none"}, "structure": {"cell": {"a": 11.629, "b": 6.438, "c": 8.102, "beta": 131.52}, "sites": [["W", "4g", 0, 0.2055, 0], ["Cl", "4i", 0.2237, 0, 0.1853], ["Cl", "4i", 0.313, 0, 0.8449], ["Cl", "8j", 0.0308, 0.2382, 0.3098]], "relaxed_in": "vdW-DF3-opt2", "starting_structure": "a calculated one from the Materials Project", "before_relaxation": {"space_group": "C2/m", "cell": {"a": 12.186, "b": 6.467, "c": 8.289, "beta": 130.82}, "sites": [["W", "4g", 0, 0.2036, 0], ["Cl", "4i", 0.212, 0, 0.1833], ["Cl", "4i", 0.3233, 0, 0.8472], ["Cl", "8j", 0.0216, 0.2383, 0.295]]}}, "notes_on_the_results": {"notes": ["Relaxed WCl₄: space group C2/m, 10 atoms in the primitive cell, 22.71 Å³ per atom, 4.76 g/cm³", "Neighbours: W has 6 Cl (2 at 2.30, 2 at 2.37 and 2 at 2.51 Å) and 1 W at 2.65 Å [WCl₆ octahedron, angles 82 to 112°]. Cl1 has 2 W at 2.37 Å (68° apart). Cl2 has 2 W at 2.51 Å (98° apart). Cl3 has 1 W at 2.30 Å.", "The strongest bonds, judged by their lengths, form chains, and the shortest contact between those is Cl–Cl at 3.44 Å.", "Formation energy: −1.057 eV per atom, from bcc W (space group Im-3m) and Cl₂ molecules.", "Magnetism: no moments. No lower state came from starting with parallel or opposed spins.", "Band gap (vdW-DF3-opt2): 0.12 eV, indirect, from a point near k = (1, 0.2, 0) to the zone-boundary point k = (1, 0, −0.5). The least direct gap is 0.21 eV, at a point near k = (0, 0.75, 0). Here k is in the reciprocal axes of the conventional cell."]}, "run_times": {"this_calculation": ["VASP, vdW-DF3-opt2 single point, 4 runs (10 atoms): from 40 s (45 k-points, light settings) to 80 s (128 k-points) on 16 vCPUs, summing to 4.0 min.", "The learned potential PET-OMat, finite-difference Hessian to precondition DFT's relaxation, 2 runs (10 atoms): 8 to 13 s each on 4 vCPUs.", "VASP, vdW-DF3-opt2 relaxation, 2 runs (10 atoms): 3.2 min (100 k-points, 3 steps) and 7.9 min (45 k-points, 7 steps) on 16 vCPUs.", "VASP, vdW-DF3-opt2 single point with band energies (10 atoms, 100 k-points, bands at 308 k-points): 3.7 min on 16 vCPUs (Intel Xeon).", "Together these used 5.1 vCPU-hours."]}}